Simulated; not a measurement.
{"formula": "BiAlTeCl4", "space_group": "I-4", "property": "spin–orbit splittings at the band edges", "method": {"name": "r²SCAN with spin–orbit coupling", "program": "dft", "known_error": "In our tests on 11 semiconductors with no atom heavier than tellurium, r²SCAN's split-off energies were typically 5% under the measured ones (in Carrier and Wei, arXiv:cond-mat/0403409), while its gaps are usually too narrow, and its spin splittings have had only one test against measurement (Sakano et al., arXiv:1205.3005)."}, "notes": ["The bands, and so the gap, were made self-consistent with spin–orbit coupling, with no atom moved.", "Coordinates of k are in the reciprocal axes of the conventional cell.", "The remaining notes are on the crystal's structure and ground state.", "Without spin–orbit coupling, the gap in r²SCAN+rVV10 of a compound of Pb, Bi or Po can be far wider than the real one, as it is in PbTe and Bi₂Te₃.", "With spin–orbit coupling a gap in r²SCAN+rVV10 is usually too narrow, so it needn't be nearer the real one than the gap without."], "values": {"r²SCAN_gap_without_the_coupling_eV": 2.42, "r²SCAN_gap_with_the_coupling_eV": 1.08, "valence_top_at": "Γ", "conduction_bottom_at": "zone-boundary point k = (0.5, 0.5, 0.5)", "valence_spin_splitting_meV": 0, "valence_spin_splitting_coefficient_α_eV_Å": "under 0.05", "conduction_spin_splitting_meV": 35}, "structure": {"cell": {"a": 12.208, "c": 11.465}, "sites": [["Bi", "8g", 0.0581, 0.1652, 0.1242], ["Al", "8g", 0.0728, 0.2997, 0.4576], ["Te", "8g", 0.0556, 0.1585, 0.8612], ["Cl", "8g", 0.0487, 0.1366, 0.3877], ["Cl", "8g", 0.0781, 0.6326, 0.5142], ["Cl", "8g", 0.112, 0.6477, 0.1848], ["Cl", "8g", 0.1845, 0.2947, 0.6028]], "relaxed_in": "r²SCAN+rVV10", "starting_structure": "a measured one from the Crystallography Open Database"}, "ground_state": {"method": "r²SCAN+rVV10", "program": "dft", "energy_above_hull_meV_per_atom": 10, "magnetic_order": "none"}, "notes_on_the_results": {"notes": ["Without the coupling, the valence edge at Γ has three levels within 122 meV. With it, the second pair of levels there lies 109 meV lower than the first, and the third 706 meV lower. The closest fit to one threefold level has a split-off energy of 643 meV. That doesn't count as a value, since without the coupling another level lies 630 meV lower, and the coupling here may be strong enough to mingle the two.", "Without the coupling, the conduction edge at the zone-boundary point k = (0.5, 0, 0.5) has three levels within 379 meV. With it, the second pair of levels there lies 1.34 eV higher than the first, and the third 1.39 eV higher. The closest fit to one threefold level has a split-off energy of 1.34 eV. That doesn't count as a value, since levels so far apart may be unrelated, and fit by chance.", "Spins at the valence edge: the band's two branches lie within 1 meV of each other. Near Γ they have no splitting that is linear in k, or one with a coefficient under 0.05 eV Å. The fit gives about 0.009, which is too small to be resolved here.", "Spins at the conduction edge: the band's two branches lie 35 meV apart, with their spins along [0 0 1]. The edge is a valley away from the k-points at which time reversal makes them meet, so it has no linear coefficient. Of such points the band comes nearest to the edge at the zone-boundary point k = (0.5, 0, 0.5), 42 meV higher, near which its branches part by 2αk, with α of 0.18 eV Å roughly along [0 1 −3], 0.11 roughly along [0 2 1], and next to nothing at right angles to both."]}, "run_times": {"this_property": ["r²SCAN single point, 2 runs (28 atoms): 25 s (16 k-points) and 46 s (45 k-points) on 4 vCPUs (Intel Xeon).", "r²SCAN single point with band energies, 2 runs (28 atoms, 16 k-points): 99 s (bands at 16 k-points) and 6.6 min (bands at 27 k-points) on 4 vCPUs.", "r²SCAN+SOC single point with band energies (28 atoms, 16 k-points, with a search for the band edges over many further k-points): 2.4 min on 16 vCPUs (AMD EPYC).", "Together these used 76 vCPU-minutes."]}}